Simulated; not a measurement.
{"formula": "SrAg2SiSe4", "space_group": "I222", "property": "surface energy and band edges", "of": {"face": "(0 1 0)", "termination": "2 Se, with SrAg2Si at 1.35 Å beneath it as cut"}, "method": {"name": "r²SCAN+rVV10 on a slab, with HSE06 for the band edges that are marked so", "program": "dft", "known_error": "In our tests on ten faces, ionisation energies were on average 0.4 eV off in HSE06 and 0.8 in r²SCAN, and up to 1.1 and 1.7 too low (MgO), and seven faces' affinities 0.3 and 0.4 eV off on average, and up to 0.9 and 1.2; the surface energy is untested."}, "notes": ["Those differ slightly, which adds to the error of any difference between the runs, and can by itself fail a check.", "The cut breaks 7.2 Ag–Se (2.81 Å) and 7.2 Sr–Se (3.37 Å) bonds per nm², for the two new faces together.", "The slab is bare and stoichiometric. A learned potential (PET-OMat) chose its cut and starting positions, from which r²SCAN+rVV10 relaxed it, with its middle held. A reconstruction may have been missed.", "The remaining notes are on the crystal's structure and ground state.", "r²SCAN+rVV10 puts Cu's and Ag's filled d levels too high, so such a compound's gap is typically 0.6 to 1.1 eV too narrow, and can close."], "structure": {"cell": {"a": 7.057, "b": 7.105, "c": 7.842}, "sites": [["Ag", "4i", 0, 0, 0.3091], ["Sr", "2b", 0.5, 0, 0], ["Si", "2d", 0, 0.5, 0], ["Se", "8k", 0.1868, 0.3097, 0.1624]], "relaxed_in": "r²SCAN+rVV10", "starting_structure": "a calculated one, made by putting other elements into a structure from the Materials Project or the Crystallography Open Database and relaxing it with the learned potential PET-OMat", "slab": {"atoms": 40, "thickness_A": 17.8, "surface_cell": {"a": 7.06, "b": 7.84, "gamma": 90.0}}}, "values": {"surface_energy_J_per_m2": 0.4, "ionisation_energy_eV": 4.64, "electron_affinity_eV": 4.13, "ionisation_energy_hse06_eV": 4.92, "electron_affinity_hse06_eV": 3.95, "gap_at_face_eV": 0.5, "tensile_surface_stress_averaged_over_directions_N_per_m": 1.1, "outer_atoms_move_out_from_slab_middle_A": {"Se": 0.1}}, "ground_state": {"method": "r²SCAN+rVV10", "program": "dft", "energy_above_hull_meV_per_atom": 0, "magnetic_order": "none"}, "run_times": {"this_property": ["The learned potential PET-OMat, first guess at the structure, which DFT may not use (8 atoms): 8 s on 4 vCPUs (AMD EPYC).", "The learned potential PET-OMat, screening and relaxations of candidate slabs, 3 runs (at most 128 atoms): from 48 s (1 face) to 4.6 min (12 faces) on 16 vCPUs (AMD EPYC), summing to 6.8 min.", "r²SCAN+rVV10 relaxation in a fixed cell, 2 runs (24 atoms, cell with vacuum, 5 steps): 56 s (16 k-points) and 89 s (12 k-points) on 4 vCPUs.", "r²SCAN+rVV10 relaxation in a fixed cell, 3 runs (cell with vacuum, 6 steps): from 41 s (40 atoms, 16 k-points) to 3.2 min (64 atoms, 12 k-points) on 16 vCPUs, summing to 4.6 min.", "r²SCAN+rVV10 relaxation in a fixed cell (48 atoms, 12 k-points, cell with vacuum, 7 steps): 7 s on one H100 GPU.", "r²SCAN+rVV10 single point, 8 runs: from 13 s (8 atoms, 144 k-points) to 3.5 min (48 atoms, 12 k-points, cell with vacuum) on 4 vCPUs, summing to 8.8 min.", "r²SCAN+rVV10 single point, 4 runs (cell with vacuum): from 31 s (40 atoms, 16 k-points) to 2.2 min (64 atoms, 12 k-points) on 16 vCPUs, summing to 4.2 min.", "r²SCAN+rVV10 single point with band energies, 3 runs (cell with vacuum): from 75 s (40 atoms, 16 k-points, bands at 16 k-points) to 2.5 min (64 atoms, 12 k-points, bands at 14 k-points) on 16 vCPUs (Intel Xeon), summing to 5.5 min.", "r²SCAN+rVV10 single point with band energies, 2 runs (8 atoms, bands at 1 k-point): 8 s (96 k-points) and 8 s (108 k-points) on 4 vCPUs (AMD EPYC).", "HSE06 single point (8 atoms, 96 k-points): 23 s on 16 vCPUs (AMD EPYC).", "HSE06 single point (8 atoms, 96 k-points): 18 min on 16 vCPUs (AMD EPYC).", "HSE06 single point, 3 runs (cell with vacuum): from 85 s (24 atoms, 9 k-points) to 7.8 min (48 atoms, 6 k-points) on 16 vCPUs (Intel Xeon), summing to 11 min.", "Together these used 14 vCPU-hours and 7 s of an H100.", "These runs were for 3 cuts of its faces together."]}}